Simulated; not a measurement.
{"formula": "C2H5ClZn", "space_group": "Pbca", "property": "Bader charges", "method": {"name": "r²SCAN+rVV10, with Bader's analysis of the density", "program": "our DFT code", "known_error": "In our tests on over 100 crystals, our DFT code's and VASP's mean charges of an element differed by 0.01 e in the median, and by about 0.3 e at most, in perchlorates, where our DFT code's match a calculation with all the electrons."}, "notes": ["Sites are numbered by element in the order of the structure's list, and are given only where an element's atoms differ by 0.05 e or more.", "A Bader charge is not an oxidation state: in a salt it's usually smaller, and in an alloy it also counts how the atoms share the space.", "Our own script averages the atoms' charges, and gives any maximum of the density on a bond between two like atoms of a non-metal or metalloid to those atoms.", "The remaining notes are on the crystal's structure and ground state.", "The gap in r²SCAN+rVV10 is typically 20 to 30% too narrow, by our tests."], "structure": {"cell": {"a": 5.883, "b": 21.255, "c": 6.166}, "sites": [["Zn", "8c", 0.183, 0.1899, 0.0163], ["C", "8c", 0.1102, 0.1036, 0.9398], ["C", "8c", 0.248, 0.5556, 0.0642], ["H", "8c", 0.071, 0.5977, 0.5261], ["H", "8c", 0.0685, 0.5583, 0.0201], ["H", "8c", 0.1311, 0.0977, 0.7649], ["H", "8c", 0.1962, 0.0074, 0.0316], ["H", "8c", 0.2407, 0.0625, 0.2394], ["Cl", "8c", 0.1019, 0.2071, 0.4211]], "relaxed_in": "r²SCAN+rVV10", "starting_structure": "a measured one from the Crystallography Open Database"}, "values": {"mean_charges_e": {"Zn": 0.95, "C": -0.15, "H": 0.0, "Cl": -0.65}, "charges_of_unlike_sites_e": {"C1": -0.31, "C2": 0.0}, "mean_basin_volumes_Å3": {"Zn": 14.8, "C": 10.8, "H": 6.6, "Cl": 27.2}}, "ground_state": {"method": "r²SCAN+rVV10", "program": "our DFT code", "energy_above_hull_meV_per_atom": 103, "magnetic_order": "none"}, "notes_on_the_results": {"notes": ["The remaining notes are on the crystal's structure and ground state.", "Its volume ends 7% smaller than in the measured structure from which it began. The calculation leaves out thermal and zero-point expansion."]}, "run_times": {"this_property": ["Our DFT code, r²SCAN+rVV10 single point with Bader charges (72 atoms, 50 k-points): 34 s on 16 vCPUs (AMD EPYC)."]}}